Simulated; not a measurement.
{"formula": "SrIn3Bi3", "space_group": "P2_1/m", "property": "Bader charges", "method": {"name": "r²SCAN+rVV10, with Bader's analysis of the density", "program": "our DFT code", "known_error": "In our tests on over 100 crystals, our DFT code's and VASP's mean charges of an element differed by 0.01 e in the median, and by about 0.3 e at most, in perchlorates, where our DFT code's match a calculation with all the electrons."}, "notes": ["Sites are numbered by element in the order of the structure's list, and are given only where an element's atoms differ by 0.05 e or more.", "A Bader charge is not an oxidation state: in a salt it's usually smaller, and in an alloy it also counts how the atoms share the space.", "Our own script averages the atoms' charges, and gives any maximum of the density on a bond between two like atoms of a non-metal or metalloid to those atoms.", "Electrons between the atoms, as in an electride, count as an atom's unless the density has a maximum there.", "The values leave out spin–orbit coupling."], "structure": {"cell": {"a": 9.371, "b": 5.767, "c": 9.338, "beta": 119.89}, "sites": [["Sr", "2e", 0.1245, 0.25, 0.2701], ["In", "2e", 0.2284, 0.25, 0.9524], ["In", "2e", 0.3972, 0.25, 0.7066], ["In", "2e", 0.6061, 0.25, 0.1143], ["Bi", "2e", 0.0027, 0.25, 0.5769], ["Bi", "2e", 0.6329, 0.25, 0.4767], ["Bi", "2e", 0.7708, 0.25, 0.8884]], "relaxed_in": "r²SCAN+rVV10", "starting_structure": "a calculated one from the Alexandria database"}, "values": {"mean_charges_e": {"Sr": 1.38, "In": 0.03, "Bi": -0.49}, "charges_of_unlike_sites_e": {"In1": -0.02, "In2": 0.09, "In3": 0.03, "Bi1": -0.41, "Bi2": -0.35, "Bi3": -0.72}, "mean_basin_volumes_Å3": {"Sr": 21.8, "In": 28.1, "Bi": 37.5}}, "ground_state": {"method": "r²SCAN+rVV10", "program": "our DFT code", "energy_above_hull_meV_per_atom": 103, "magnetic_order": "none"}, "run_times": {"this_property": ["Our DFT code, r²SCAN+rVV10 single point with Bader charges (14 atoms, 210 k-points): 34 s on 16 vCPUs (Intel Xeon)."]}}